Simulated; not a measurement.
{"formula": "Ba2PaO4", "space_group": "Pbam", "property": "relaxed structure and formation energy", "method": {"name": "r²SCAN", "program": "dft", "known_error": "On compounds of Pa to Cm in our tests, with or without rVV10, it missed over 50 measured formation enthalpies by 0.07 to 0.08 eV per atom and 147 volumes by 2.2% on average. Its competing phases and elements may have used any of our builds. Put on one zero, their energies agreed within 0.13 meV per atom in nine of ten, but about one magnetic run in fifty ended in another state."}, "notes": ["A learned potential took the relaxation's first steps, and DFT finished it. No distortion of lower symmetry was looked for, except any that an order of spins or orbitals brings, so the crystal may be unstable against one.", "The values with spin–orbit coupling rest on a further run, with no atom moved and the spins started along c. All the others leave it out. With Pa to Cm we haven't tested the coupling's effect on the formation energy against measurement, and it can differ much between functionals and between programs.", "The hull is built from a list of measured and predicted phases of these elements, in the same method. Most of those were relaxed by a learned potential and then loosely by DFT, which in a few left the potential's cell as it was.", "In our tests the cohesive energies of Th to Cm missed by up to 1 eV per atom.", "A label such as O1 counts that element's sites, in the structure's order.", "The formation energy is relative to bcc Ba, tetragonal Pa and O₂ molecules.", "Our list of phases has no other structure of this formula, so none was compared.", "Few compounds of Pa have been made, so a missing competing phase is likelier than usual.", "Protactinium has no stable isotope, so this crystal is radioactive.", "r²SCAN can give a metal moments that are too large, or that the real one lacks, and can choose the wrong order."], "caution": "Some of these results are doubtful; see the notes after them.", "structure": {"cell": {"a": 6.627, "b": 10.634, "c": 3.703}, "sites": [["Ba", "4g", 0.0516, 0.3267, 0], ["Pa", "2b", 0, 0, 0.5], ["O", "4g", 0.1784, 0.0636, 0], ["O", "4h", 0.1431, 0.821, 0.5]], "relaxed_in": "r²SCAN", "before_relaxation": {"source": "a calculated one from the Alexandria database", "space_group": "Pbam", "cell": {"a": 6.693, "b": 10.753, "c": 3.724}, "sites": [["Ba", "4g", 0.053, 0.3267, 0], ["Pa", "2b", 0, 0, 0.5], ["O", "4g", 0.1787, 0.0618, 0], ["O", "4h", 0.1416, 0.8221, 0.5]]}}, "values": {"formation_energy_eV_per_atom": -3.335, "energy_above_hull_meV_per_atom": 0, "cohesive_energy_eV_per_atom": 6.45, "band_gap_eV": 0.0, "states_at_fermi_level_per_eV_per_atom": 0.06, "unenhanced_sommerfeld_coefficient_mJ_per_K2_per_mol_of_atoms": 0.14, "density_g_per_cm3": 7.25, "volume_Å3_per_atom": 18.64, "magnetic_order": "ferromagnetic", "kind_of_order_is_decided_in_this_method": false, "net_moment_μB_per_formula_unit": 1.0, "formation_energy_with_spin_orbit_eV_per_atom": -3.347, "band_gap_with_spin_orbit_eV": 0.0, "states_at_fermi_level_with_spin_orbit_per_eV_per_atom": 0.07, "dimensions_of_bonding": 3, "is_polar": false, "nearest_neighbours_Å": {"Pa–O": 2.13, "Ba–O": 2.73}, "neighbours": {"Ba": "7 O at 2.73 to 3.09 Å", "Pa": "6 O (2 at 2.13 and 4 at 2.30 Å) [PaO₆ octahedron, angles 73 to 107°]", "O1": "2 Pa at 2.30 Å (107° apart) and 3 Ba (1 at 2.73, 1 at 2.92 and 1 at 3.09 Å)", "O2": "1 Pa at 2.13 Å and 4 Ba (2 at 2.74 and 2 at 2.75 Å)"}, "shortest_distances_of_other_pairs_Å": {"Ba–Ba": 3.69, "Pa–Pa": 3.7, "Ba–Pa": 3.95}, "lowest_mixture_of_other_formulas": [{"formula": "Ba5Pa3O12", "space_group": "P-62m", "share_of_atoms": 0.952, "formation_energy_eV_per_atom": -3.497, "structure_is_from": "Alexandria"}, {"formula": "Ba", "share_of_atoms": 0.048}], "energy_above_that_mixture_meV_per_atom": -5}, "notes_on_the_results": {"notes": ["The states at the Fermi level are averaged over about 0.1 eV. Its bands overlap so little that this average may be what gives it most of them, so they and the Sommerfeld coefficient are only rough.", "Through its 7 O, Ba shares faces with 2 Ba, edges with 3 Ba and 4 Pa, and corners with 6 Ba and 2 Pa. Through its 6 O, Pa shares edges with 8 Ba and 2 Pa, and corners with 4 Ba.", "The relaxed crystal is itself among the listed phases, one from Alexandria.", "The magnetic order is undecided, since the lowest states are too close to rank with confidence.", "It has no gap, as the valence and conduction bands overlap, by at least 0.05 eV. r²SCAN puts the filled 5f levels of protactinium too high and the empty ones too low, which can close a gap, and then makes its magnetic order unreliable. Such salts are usually insulators, so the real crystal may well have a gap.", "With spin–orbit coupling it has no gap, as the valence and conduction bands, of both spins together, overlap by at least 0.05 eV. Without it there is none, as they overlap by at least 0.05 eV. The two overlaps come from different k-points, so a change in them needn't all be the coupling's."]}, "run_times": {"relaxation_and_ground_state": ["The learned potential PET-MAD, first guess at the structure, which DFT may not use (14 atoms): 13 s on 4 vCPUs (AMD EPYC).", "r²SCAN single point, 16 runs: from 17 s (14 atoms, 72 k-points, light settings) to 3.6 min (28 atoms, 176 k-points, spin-polarised) on 4 vCPUs, summing to 16 min.", "r²SCAN relaxation, 2 runs (14 atoms, 150 k-points, spin-polarised, 7 steps): 96 s to 2.0 min each on 4 vCPUs (Intel Xeon).", "r²SCAN single point with band energies, 2 runs (14 atoms, 352 k-points, spin-polarised): 30 s (bands at 170 k-points) and 40 s (bands at 31 k-points) on 16 vCPUs (Intel Xeon).", "r²SCAN single point with band energies, 2 runs (14 atoms, 352 k-points, spin-polarised): 40 s (bands at 12 k-points) and 50 s (bands at 10 k-points) on 4 vCPUs (AMD EPYC 9R45).", "r²SCAN single point with density of states (14 atoms, 72 k-points, 576-point k-mesh for the density of states, spin-polarised): 2.1 min on 4 vCPUs (Intel Xeon Platinum 8259CL).", "r²SCAN+SOC single point with density of states (14 atoms, 72 k-points, 576-point k-mesh for the density of states): 4.3 min on 4 vCPUs (Intel Xeon Platinum 8488C).", "r²SCAN+SOC single point with band energies (14 atoms, 72 k-points, bands at 22 k-points): 97 s on 4 vCPUs (Intel Xeon 6975P-C).", "Together these used 2.3 vCPU-hours."]}}